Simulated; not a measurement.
{"fragment": "Rh(acac)", "formula": "RhC5H7O2", "abbreviations": {"acac": "acetylacetonate, C5H7O2"}, "face": "Rh(111)", "about": "Part of a network of reactions for the thermal atomic layer deposition of Rh on itself. The slab was cut from the crystal at rev-vdW-DF2's lattice (a = 3.811 Å), and is 6.6 Å thick, with its lowest 50% of atoms held. In rev-vdW-DF2's tests of this slab with Cl, CO and an adatom, a finer k-mesh than the energies' moved an energy of adsorption by up to 0.01 eV (0.6%), a wider cell (where the site was the same) by 0.04 eV (2.1%), and more held layers by 0.06 eV (3.0%), where the percentages are of those energies' mean size. The clean slab has no moment in rev-vdW-DF2, but r²SCAN+rVV10 has a magnetic state that is 3 meV an atom lower, which isn't used.", "method": "Plane-wave PAW DFT. rev-vdW-DF2 made the structures and vibrations, from starts that learned potentials proposed, and r²SCAN+rVV10, optB88-vdW and RPBE are single points on those structures. optB88-vdW is close kin to rev-vdW-DF2, so their agreement shows little, and RPBE has no dispersion, so it binds large fragments too weakly. A star marks what is adsorbed. Each fragment is alone in its cell on a clean face, where a film that grows is crowded and rough. Energies are electronic, with no zero-point energy unless they say so. The slab is Rh64, with its lowest 32 atoms held, in a cell of 1.01 nm² by 25 Å, with a dipole correction. Its k-mesh is 2×2 shifted for structures and 3×3 shifted for energies, which are extrapolated from a Gaussian smearing of 0.2 eV. Each energy had a search for lower electronic states. rev-vdW-DF2's also tested for a magnet, and the other methods have spin only where it found one. Free molecules and solids were relaxed in rev-vdW-DF2 too, in cells and meshes of their own, and each method has one cutoff for them and the slab. Atoms count as bonded within 1.22 times the sum of their covalent radii plus 0.1 Å, and hollows of different stacking aren't told apart. Wavenumbers are with the slab held still, so by the reduced mass the stretch of a bond to one of its atoms is too low, by up to about half where that atom is much the lighter.", "search": "The learned potential PET-MAD relaxed 64 starts, which were made by docking it at random sites. It then tried 32 changes to the lowest. Another learned potential relaxed 96 more starts. DFT relaxed 5 of the proposed structures.", "known_errors": ["Against 9 binding energies of H, O and small molecules on Ru, Rh and Ir, derived from measurements, the mean absolute error was 0.33 eV (29% of the mean size) in rev-vdW-DF2, 0.49 (43%) in r²SCAN+rVV10, 0.33 (29%) in optB88-vdW and 0.29 (25%) in RPBE. In rev-vdW-DF2, all of them were too strong. RPBE's error is mostly that of NH₃ and two alkanes, which it binds too weakly or not at all. In rev-vdW-DF2, 7 differences between them of over 0.2 eV (0.61 on average) were 25% off, and 100% had the right sign. So rev-vdW-DF2 missed our pass mark (0.2 eV and 25%, with differences under 50% off and 85% right in sign). Trends between faces are barely tested. No measured case had a halogen, a precursor or a large ligand, or was on Mo or a compound.", "In all 26 whole reactions that were checked against tabulated enthalpies (of metal halides, carbonyls and RuO₄), all four methods put the way from the gaseous precursor to the film too far uphill, by a mean 1.6 to 1.9 eV a molecule (47% to 57% of the mean size). Their spread doesn't show this error, and how it's shared among the steps is unknown.", "A random 75 early fragments were searched again, about three times as hard and from another seed. In rev-vdW-DF2 that found a state over 0.1 eV lower (3% of a mean formation energy) in 6 of them, by at most 0.8 eV. The larger ones among them had had about 50 to 65 starts on PET-MAD, where later ones have 112."], "first_starts_that_became_something_else_on_PET-MAD": {"Rh(CH3C(O)CC(CH3)O)* + H*": 1}, "formation_energy_eV": {"reaction": "Rh(solid) + 5 CH4(g) + 2 H2O(g) → Rh(acac)* + 8.5 H2(g)", "rev-vdW-DF2": 5.53, "r²SCAN+rVV10": 5.96, "optB88-vdW": 5.25, "RPBE": 7.61, "range": "2.36 eV, 39% of their mean size (0.71 eV without RPBE)", "signs": "agree"}, "in_rev-vdW-DF2": {"bonded": "Rh to 3 Rh; C to 1 Rh", "bonds_to_the_slab_Å": {"Rh1–Rh(s)": [2.52, 2.52, 2.52], "C8–Rh(s)": [2.25]}, "own_bonds_Å": {"C2–C6": 1.5, "Rh1–O7": 2.09, "C6–O7": 1.26, "C6–C8": 1.46, "C8–C10": 1.46, "C10–C11": 1.5, "Rh1–O15": 2.09, "C10–O15": 1.26}, "bader_charge_e": 0.08, "bader_charges_e": {"Rh1": 0.42, "C2": 0.0, "C6": 0.81, "O7": -1.06, "C8": -0.12, "C10": 0.81, "C11": 0.0, "O15": -1.06}, "work_function_eV": {"clean": 5.43, "with_it": 4.38}, "d_band_centre_of_the_bonded_atoms_when_clean_eV": -1.77, "largest_move_of_a_slab_atom_Å": 0.19, "wavenumbers_cm-1": "37 58 65 80 93 123 126 150 162 167 220 236 238 273 379 426 497 550 595 654 829 888 925 977 979 986 1000 1147 1202 1323 1333 1342 1393 1397 1416 1417 1468 1505 2923 2925 2986 2988 3018 3043 3044", "poses_and_their_eV_above_it_on_the_structures_mesh": [["Rh to 3 Rh; C to 1 Rh", 0.0], ["Rh to 4 Rh; C to 1 Rh (×2); O to 1 Rh", 0.07], ["Rh to 3 Rh; C to 1 Rh (×2); O to 2 Rh", 0.08]], "structure_Å": "Rh1 0.00 0.00 1.95; C2 -1.67 3.69 3.41; H3 -0.72 4.24 3.35; H4 -2.45 4.22 2.84; H5 -1.99 3.64 4.46; C6 -1.50 2.28 2.90; O7 -0.35 1.77 3.01; C8 -2.67 1.55 2.43; H9 -3.61 2.09 2.61; C10 -2.73 0.17 2.90; C11 -4.03 -0.38 3.41; H12 -4.15 -0.08 4.47; H13 -4.04 -1.47 3.35; H14 -4.88 0.04 2.84; O15 -1.71 -0.58 3.01; Rh(s) -1.33 -0.84 -0.02; Rh(s) 1.45 -0.84 0.07; Rh(s) 0.06 1.56 -0.02; Rh(s) -2.66 1.54 0.18"}, "run_times": ["a search for a fragment's poses with the learned potential PET-MAD (79 atoms): 272 s on 16 vCPUs (AMD EPYC).", "relaxations with a learned potential, and not DFT (79 atoms): 19 s on one shared H100.", "rev-vdW-DF2 relaxation of a slab, 6 runs (64 to 79 atoms): 27 to 244 s each on 16 vCPUs (AMD EPYC).", "rev-vdW-DF2 single point on a slab, with a search for lower electronic states, 3 runs (64 to 79 atoms): 18 to 415 s each on 16 vCPUs (AMD EPYC).", "r²SCAN+rVV10 single point on a slab, with a search for lower electronic states, 2 runs (64 to 79 atoms): 101 to 124 s each on 16 vCPUs (AMD EPYC).", "optB88-vdW single point on a slab, with a search for lower electronic states, 2 runs (64 to 79 atoms): 38 to 40 s each on 16 vCPUs (AMD EPYC).", "RPBE single point on a slab, with a search for lower electronic states, 2 runs (64 to 79 atoms): 29 to 43 s each on 16 vCPUs (AMD EPYC).", "rev-vdW-DF2 force constants of an adsorbate by finite differences in the DFT code, 3 runs (79 atoms): 367 to 427 s each on 16 vCPUs (AMD EPYC)."]}